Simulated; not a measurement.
{"formula": "ScPO4", "space_group": "Cmcm", "property": "spin–orbit splittings at the band edges", "method": {"name": "r²SCAN with spin–orbit coupling", "program": "dft", "known_error": "In our tests on 11 semiconductors with no atom heavier than tellurium, r²SCAN's split-off energies were typically 5% under the measured ones (in Carrier and Wei, arXiv:cond-mat/0403409), while its gaps are usually too narrow, and its spin splittings have had only one test against measurement (Sakano et al., arXiv:1205.3005)."}, "notes": ["The bands, and so the gap, were made self-consistent with spin–orbit coupling, with no atom moved.", "The crystal has an inversion, which with time reversal keeps every level twofold, so no band's spins are split.", "Coordinates of k are in the reciprocal axes of the conventional cell.", "The remaining notes are on the crystal's structure and ground state.", "The gap in r²SCAN is typically 20 to 30% too narrow, by our tests."], "structure": {"cell": {"a": 5.293, "b": 8, "c": 6.678}, "sites": [["Sc", "4a", 0, 0, 0], ["P", "4c", 0, 0.3526, 0.25], ["O", "8f", 0, 0.2487, 0.0604], ["O", "8g", 0.241, 0.4661, 0.25]], "relaxed_in": "r²SCAN", "starting_structure": "a calculated one from the Open Quantum Materials Database"}, "values": {"r²SCAN_gap_without_the_coupling_eV": 4.0, "r²SCAN_gap_with_the_coupling_eV": 4.0, "valence_top_at": "near k = (0, 0, 0.42)", "conduction_bottom_at": "near k = (0.01, 0.98, 0)", "valence_spin_splitting_meV": 0, "valence_spin_splitting_coefficient_α_eV_Å": 0, "conduction_spin_splitting_meV": 0, "conduction_spin_splitting_coefficient_α_eV_Å": 0}, "measured": ["Measured on ScPO4 (I41/amd): optical gap 7.0 eV (single crystal, excitonic)."], "ground_state": {"method": "r²SCAN", "program": "dft", "energy_above_hull_meV_per_atom": 61, "magnetic_order": "none"}, "notes_on_the_results": {"notes": ["Without the coupling, neither edge is a threefold level that lies clear of the other bands, so no split-off energy is given.", "The remaining notes are on the crystal's structure and ground state.", "The crystal lies 61 meV per atom above another structure of this formula, a measured one (COD 9001949) in space group I4_1/amd."]}, "run_times": {"this_property": ["r²SCAN+SOC single point with band energies (12 atoms, 60 k-points, with a search for the band edges over many further k-points): 19 s on 16 vCPUs (Intel Xeon)."]}}